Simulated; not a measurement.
{"formula": "Rb3AuSn4", "space_group": "Pmmn", "property": "band gap under pressure", "method": {"name": "r²SCAN, from cells of slightly less and more volume with the shape and atoms relaxed, at 0 K", "program": "dft", "known_error": "In our tests of r²SCAN on nine mostly stiff crystals without moments, the gap's dE/d ln V was on average 1.0 eV from the measured one and its dE/dP 7 meV per GPa, though a soft crystal's error per GPa can be many times that."}, "notes": ["The slopes leave out spin–orbit coupling, which can change them.", "The remaining notes are on the crystal's structure and ground state.", "In an intermetallic compound, boride, carbide or silicide of a transition metal, the gap in r²SCAN can be too wide as well as too narrow."], "caution": "Some of these results are doubtful; see the notes after them.", "values": {"gap_slope_with_pressure_meV_per_GPa": -82.3, "gap_slope_with_log_volume_eV": 1.21, "least_direct_gap_slope_with_log_volume_eV": 0.66, "hydrostatic_bulk_modulus_GPa": 14.7}, "structure": {"origin_choice": 2, "cell": {"a": 7.263, "b": 13.219, "c": 6.625}, "sites": [["Rb", "2a", 0.25, 0.25, 0.0577], ["Rb", "4e", 0.25, 0.0075, 0.669], ["Au", "2b", 0.25, 0.75, 0.8137], ["Sn", "4e", 0.25, 0.6328, 0.1658], ["Sn", "4f", 0.5358, 0.25, 0.5394]], "relaxed_in": "r²SCAN", "starting_structure": "a calculated one from the Materials Project"}, "ground_state": {"method": "r²SCAN", "program": "dft", "energy_above_hull_meV_per_atom": 0, "band_gap_eV": 0.79, "band_gap_with_spin_orbit_eV": 0.76, "magnetic_order": "none"}, "notes_on_the_results": {"notes": ["With 2% less and more volume (steps of 0.02 in ln V), and the shape and atoms relaxed, the pressure changes by +0.31 and −0.28 GPa, which is a bulk modulus of 14.7 GPa. Each 1% of volume changes a by 0.40%, b by 0.48% and c by 0.12%.", "The r²SCAN gap changes by −24 meV when squeezed and by +24 meV when stretched, so dE/d ln V is 1.21 eV and dE/dP is −82.3 meV per GPa.", "The least direct gap changes by −13 meV when squeezed and by +13 meV when stretched, so its dE/d ln V is 0.66 eV and its dE/dP is −44.8 meV per GPa.", "A slope of under 1 eV in the volume is within the method's error, so even its sign is unsure."]}, "run_times": {"this_property": ["r²SCAN relaxation in a fixed cell, 6 runs (16 atoms, 64 k-points): from 15 s (1 step) to 28 s (4 steps) on 16 vCPUs (AMD EPYC), summing to 2.3 min.", "r²SCAN single point with band energies, 3 runs (16 atoms, 48 k-points, bands at 33 k-points): 17 to 19 s each on 16 vCPUs (AMD EPYC), summing to 53 s.", "Together these used 51 vCPU-minutes."]}}